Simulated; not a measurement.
{"formula": "YScSe3", "space_group": "C2", "property": "band gap", "method": {"name": "HSE06, without phonons or spin–orbit coupling, but for the values that name the coupling", "program": "dft", "known_error": "In our tests on 150 semiconductors to which it gave 1 to 4 eV, HSE06 missed the measured gap by 0.3 eV on average, and was up to about 1 eV too narrow in ionic ones."}, "notes": ["In our tests on 16 gaps under 4 eV, HSE06 with the coupling was 0.2 eV narrower than measured on average, and it can be 1 eV narrower in an ionic crystal.", "Coordinates of k are in the reciprocal axes of the conventional cell."], "structure": {"cell": {"a": 6.935, "b": 11.879, "c": 6.69, "beta": 110.1}, "sites": [["Y", "2a", 0, 0, 0], ["Y", "2a", 0, 0.3314, 0], ["Sc", "2a", 0, 0.6672, 0], ["Sc", "2b", 0, 0.4987, 0.5], ["Se", "4c", 0.2304, 0.6647, 0.7486], ["Se", "4c", 0.2378, 0.508, 0.2553], ["Se", "4c", 0.2476, 0.3338, 0.7423]], "relaxed_in": "r²SCAN+rVV10", "starting_structure": "a calculated one from the Alexandria database"}, "values": {"band_gap_eV": 1.46, "gap_type": "indirect", "valence_top_at": "Γ", "conduction_bottom_at": "zone-boundary point k = (0, 1, 0)", "least_direct_gap_eV": 2.27, "least_direct_gap_at": "zone-boundary point k = (0, 1, 0)", "band_gap_with_spin_orbit_eV": 1.37}, "ground_state": {"method": "r²SCAN+rVV10", "program": "dft", "energy_above_hull_meV_per_atom": 25, "band_gap_eV": 1.01, "magnetic_order": "none"}, "notes_on_the_results": {"notes": ["The gap with spin–orbit coupling is HSE06's, less the 0.09 eV that the coupling takes from the gap in r²SCAN on this structure."]}, "run_times": {"this_property": ["HSE06 single point (10 atoms, 4×4×4 k-mesh): 23 s on 16 vCPUs (AMD EPYC).", "r²SCAN single point, 2 runs (10 atoms): 13 s (36 k-points) and 24 s (180 k-points) on 4 vCPUs (AMD EPYC).", "r²SCAN single point with band energies, 2 runs (10 atoms, 36 k-points): 14 s (bands at 18 k-points) and 25 s (bands at 68 k-points) on 4 vCPUs (AMD EPYC).", "r²SCAN+SOC single point with band energies (10 atoms, 36 k-points, with a search for the band edges over many further k-points): 46 s on 16 vCPUs (AMD EPYC).", "Together these used 23 vCPU-minutes.", "Of these, the runs added for a study of the band edges with spin–orbit coupling (methods run: r²SCAN, r²SCAN+SOC) used 17 vCPU-minutes.", "A calculation may also rest on runs that weren't added for it."]}}